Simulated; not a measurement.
{"formula": "CaGeBr4", "space_group": "C2", "property": "relaxed structure and formation energy", "method": {"name": "r²SCAN+rVV10", "program": "dft", "known_error": "On layered crystals in our tests, it missed measured formation enthalpies by 0.08 eV per atom and volumes by 1.9% on average. Its competing phases and elements may have used any of our builds. Put on one zero, their energies agreed within 0.13 meV per atom in nine of ten, but about one magnetic run in fifty ended in another state."}, "notes": ["A learned potential took the relaxation's first steps, and DFT finished it. No distortion of lower symmetry was looked for, except any that an order of spins or orbitals brings, so the crystal may be unstable against one.", "The hull is built from a list of measured and predicted phases of these elements, in the same method. Most of those were relaxed by a learned potential and then loosely by DFT, which in a few left the potential's cell as it was.", "A label such as Br1 counts that element's sites, in the structure's order.", "The formation energy is relative to fcc Ca, diamond Ge and solid Br₂.", "Our list of phases has no other structure of this formula, so none was compared.", "The gap of a halide in r²SCAN+rVV10 is typically 25 to 35% too narrow, by our tests."], "values": {"formation_energy_eV_per_atom": -1.423, "energy_above_hull_meV_per_atom": 7, "cohesive_energy_eV_per_atom": 3.46, "band_gap_eV": 3.05, "gap_is_direct": false, "least_direct_gap_eV": 3.3, "density_g_per_cm3": 3.86, "volume_Å3_per_atom": 30.97, "magnetic_order": "none", "dimensions_of_bonding": 2, "is_polar": true, "nearest_neighbours_Å": {"Ge–Br": 2.64, "Ca–Br": 2.87}, "neighbours": {"Ca": "6 Br (2 at 2.87, 2 at 2.89 and 2 at 2.90 Å) [CaBr₆ octahedron, angles 84 to 96°]", "Ge": "6 Br (2 at 2.64, 2 at 2.82 and 2 at 3.10 Å) [GeBr₆ octahedron, uneven bonds, angles 78 to 96°]", "Br1": "1 Ge at 2.82 Å and 2 Ca at 2.87 and 2.89 Å", "Br2": "2 Ge at 2.64 and 3.10 Å and 1 Ca at 2.90 Å"}, "lowest_mixture_of_other_formulas": [{"formula": "GeBr2", "space_group": "P2_1/c", "share_of_atoms": 0.5, "formation_energy_eV_per_atom": -0.563, "structure_is_from": "the Materials Project"}, {"formula": "CaBr2", "space_group": "R-3m", "share_of_atoms": 0.5, "formation_energy_eV_per_atom": -2.298, "structure_is_from": "Alexandria"}], "energy_above_that_mixture_meV_per_atom": 7}, "structure": {"cell": {"a": 14.352, "b": 4.17, "c": 7.132, "beta": 119.47}, "sites": [["Ca", "2a", 0, 0, 0], ["Ge", "2b", 0, 0.5376, 0.5], ["Br", "4c", 0.1253, 0.5026, 0.9524], ["Br", "4c", 0.1269, 0.9619, 0.4656]], "relaxed_in": "r²SCAN+rVV10", "before_relaxation": {"source": "a calculated one from the Open Quantum Materials Database", "space_group": "C2", "cell": {"a": 15.593, "b": 4.237, "c": 7.252, "beta": 116.94}, "sites": [["Ca", "2a", 0, 0, 0], ["Ge", "2b", 0, 0.5361, 0.5], ["Br", "4c", 0.1128, 0.5028, 0.9379], ["Br", "4c", 0.1134, 0.972, 0.4504]]}}, "notes_on_the_results": {"notes": ["Through its 6 Br, Ca shares edges with 2 Ca and 4 Ge. Through its 6 Br, Ge shares edges with 4 Ca and 2 Ge.", "The strongest bonds, judged by their lengths, form layers, and the shortest contact between those is Br–Br at 3.90 Å.", "The CaBr₂ in the mixture lies 7 meV per atom below a measured form, which is in space group Pnnm (COD 4031227).", "No moments survive from a start with parallel spins.", "The band gap is indirect, from a point near k = (0, 0.33, 0) to the zone-boundary point k = (1, 0, 0). The least direct gap lies at the zone-boundary point k = (1, 0, −0.5). Here k is in the reciprocal axes of the conventional cell."]}, "run_times": {"relaxation_and_ground_state": ["The learned potential PET-MAD, first guess at the structure, which DFT may not use (6 atoms): 16 s on 4 vCPUs (AMD EPYC).", "r²SCAN+rVV10 single point (6 atoms, 48 k-points, spin-polarised): 17 s on 4 vCPUs (Intel Xeon).", "r²SCAN+rVV10 relaxation, 2 runs (6 atoms, 48 k-points): 10 s (2 steps) and 30 s (8 steps) on 4 vCPUs (Intel Xeon).", "r²SCAN+rVV10 relaxation (6 atoms, 225 k-points, 2 steps): 13 s on 16 vCPUs (Intel Xeon).", "r²SCAN+rVV10 single point with band energies, 2 runs (6 atoms, 48 k-points): 13 s (bands at 29 k-points) and 20 s (bands at 107 k-points) on 4 vCPUs (Intel Xeon).", "Together these used 11 vCPU-minutes."]}}